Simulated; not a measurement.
{"formula": "C10H10Cl4I2N2O2U", "space_group": "C2/m", "property": "effective masses", "method": {"name": "r²SCAN+rVV10 without spin–orbit coupling or phonons, as the bare bands' conductivity masses, averaged over each edge's carriers at 300 K", "program": "The DFT code and BoltzTraP2 26.3.1", "known_error": "We have no test on crystals of molecules or on bands as narrow as its electrons', whose masses depend strongly on the functional, and whose real carriers often hop as small polarons."}, "notes": ["A carrier's mass is the harmonic mean over directions.", "The distance to the next band is the least at one k-point, among the states within 0.1 eV of the edge.", "A density-of-states mass gives the effective density of states at 300 K, and can lie under the conductivity mass where a band isn't parabolic.", "Values are capped at 50 mₑ. A heavier mass is only rough, and the interpolation's noise can make it far too light.", "In reality an actinide's 5f bands are much changed by spin–orbit coupling and by correlation, which are left out, so the figures for any edge that is made of them are only a rough guide.", "Coordinates of k are in the reciprocal axes of the conventional cell.", "The remaining notes are on the crystal's structure and ground state.", "In a crystal of molecules, the gap in r²SCAN+rVV10 was typically 35 to 45% narrower than by G₀W₀ in our tests.", "With spin–orbit coupling a gap in r²SCAN+rVV10 is usually too narrow, so it needn't be nearer the real one than the gap without."], "caution": "Some of these results are doubtful; see the notes after them.", "structure": {"cell": {"a": 15.883, "b": 8.566, "c": 6.993, "beta": 103.44}, "sites": [["N", "4i", 0.4153, 0, 0.3087], ["H", "4i", 0.445, 0, 0.1932], ["H", "8j", 0.0849, 0.2585, 0.6882], ["H", "8j", 0.1597, 0.2475, 0.4089], ["U", "2a", 0, 0, 0], ["C", "4i", 0.3328, 0, 0.6077], ["C", "8j", 0.1037, 0.3622, 0.6197], ["C", "8j", 0.145, 0.3588, 0.4673], ["O", "4i", 0.0313, 0, 0.7714], ["I", "4i", 0.2634, 0, 0.8262], ["Cl", "4g", 0, 0.3099, 0], ["Cl", "4i", 0.1668, 0, 0.1893]], "relaxed_in": "r²SCAN+rVV10", "starting_structure": "a measured one from the Crystallography Open Database"}, "values": {"electron_mass_mₑ": "over 50", "electron_masses_by_direction_mₑ": {"along b": "over 50", "at 20° from c": "over 50", "at 8° from [101]": "over 50"}, "electron_density_of_states_mass_mₑ": 29, "effective_density_of_conduction_states_at_300_K_per_cm3": 4e+21, "conduction_bottom_at": "zone-boundary point k = (0, 0, 0.5)", "distance_to_the_next_conduction_band_eV": 0.13, "hole_mass_mₑ": 2.6, "hole_masses_by_direction_mₑ": {"at 5° from c": 1.1, "at 5° from the normal to the bc plane": 5.1, "along b": 14}, "hole_density_of_states_mass_mₑ": 3.6, "effective_density_of_valence_states_at_300_K_per_cm3": 1.7e+20, "valence_top_at": "zone-boundary point k = (1, 0, 0)", "distance_to_the_next_valence_band_eV": 0.02}, "ground_state": {"method": "r²SCAN+rVV10", "program": "dft", "energy_above_hull_meV_per_atom": 202, "magnetic_order": "none"}, "notes_on_the_results": {"notes": ["The conduction band comes within 0.02 eV of its bottom at the zone-boundary point k = (1, 0, 0) too.", "Electrons, whose edge lies at the zone-boundary point k = (0, 0, 0.5): 3300 mₑ along b, 10000 at 20° from c and 19000 at 8° from [101], with a harmonic mean of 6700. Their band comes within 0.02 eV of that edge at the zone-boundary point k = (1, 0, 0), where the gap counts as direct. Their density-of-states mass, with all bands and valleys, is 29.5 mₑ. At the edge's own wavevector, the next band lies 0.14 eV higher. Among the states within 0.1 eV of the edge, that vertical distance falls to about 0.13 eV.", "HSE06 puts a band edge in another valley, so the masses may differ from these."]}, "run_times": {"this_property": ["r²SCAN+rVV10 single point with band energies, 5 runs (31 atoms, 24 k-points): from 12 s (bands at 37 k-points) to 56 s (bands at 320 k-points) on 16 vCPUs, summing to 2.4 min.", "BoltzTraP2, band interpolation and Boltzmann transport (31 atoms, 9 bands, 451 irreducible k-points): 5 s on 4 vCPUs (Intel Xeon).", "Together these used 38 vCPU-minutes."]}}